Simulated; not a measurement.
{"formula": "ScMgSn4", "space_group": "I4/mcm", "property": "orbital make-up of the electronic states", "method": {"name": "r²SCAN, with Löwdin's projections of the states", "program": "our DFT code", "known_error": "In our tests on 61 crystals, our DFT code and VASP agreed within 0.05 eV on a centre and 1 point on a share nine times in ten, but another choice of orbitals often changes a share by 10 to 60% of itself, and typically moves a centre by 0.1 eV, or by 0.3 for an early metal's d and 0.7 for a metal's p."}, "notes": ["Our DFT code projects the states on free atoms' orbitals, made orthogonal by Löwdin's method, and our own script averages over energy, so counts and shares are approximate.", "A shell's centre is the mean energy of the middle 80% of its filled states, over all its element's atoms, and its marks are the means around their 10% and 90% points. Its count includes its share of the bonds, so a formally empty shell has one too.", "Energies are from the Fermi level, and states are counted down to −17 eV. A shell may have gaps between its marks, so its centre is a mean and needn't be a level. Weight in a distant band can pull a mark far out, and the centre too.", "Densities of states are of both spins, and are converged to about 5%, except beside narrow peaks and in dips. Those at the Fermi level are averaged over about 0.1 eV, so beside a steep edge they take in its tail.", "The rest of the states lies in shells that aren't named, such as most elements' outer s, or in no orbital, as between the atoms. Most metals' empty p shells aren't projected on, so their neighbours' counts and shares take in part of that weight.", "The d shell of Sc is wide enough to take in part of the neighbours' states, so its weight in the filled states and at the Fermi level can be too high.", "These states are calculated without spin–orbit coupling, which would split Sn 5p.", "The remaining notes are on the crystal's structure and ground state.", "r²SCAN puts grey tin, the reference for Sn, about 0.1 eV per atom too far below white tin, the metal (against the real difference in Mehl et al., arXiv:2010.07168). So a metal's formation energy can be about 0.1 eV too high for each Sn atom, as our fit to measured intermetallics also finds, with a wide scatter. That changes its energy above the hull only where elemental Sn is a competing phase."], "structure": {"cell": {"a": 6.811, "c": 13.035}, "sites": [["Sc", "4a", 0, 0, 0.25], ["Mg", "4c", 0, 0, 0], ["Sn", "16l", 0.1569, 0.6569, 0.1164]], "relaxed_in": "r²SCAN", "starting_structure": "a calculated one from the Alexandria database"}, "values": {"filled_shells": {"Sc 3d": {"electrons_per_atom": 1.9, "centre_eV": -1.69, "lower_mark_eV": -5.4, "upper_mark_eV": -0.3}, "Sn 5s": {"electrons_per_atom": 1.6, "centre_eV": -7.03, "lower_mark_eV": -9.5, "upper_mark_eV": -3.0}, "Sn 5p": {"electrons_per_atom": 2.8, "centre_eV": -2.55, "lower_mark_eV": -6.8, "upper_mark_eV": -0.6}}, "states_at_the_fermi_level_per_eV_per_atom": 0.54, "mean_states_per_eV_per_atom_in_ranges_from_the_fermi_level": {"−1.5 to 0 eV": 0.57, "−0.3 to 0 eV": 0.43, "0 to 0.3 eV": 0.51, "0 to 1.5 eV": 0.57}, "shares_at_the_fermi_level_percent": {"Sn 5p": 65, "Sc 3d": 23, "Sn 5s": 7, "the rest": 5}, "states_at_the_fermi_level_per_eV_per_atom_of_its_element": {"Sc 3d": 0.74, "Sn 5s": 0.056, "Sn 5p": 0.52}}, "ground_state": {"method": "r²SCAN", "program": "our DFT code", "energy_above_hull_meV_per_atom": 118, "magnetic_order": "none"}, "notes_on_the_results": {"notes": ["Within 1.5 eV of the Fermi level the density of states, per eV and atom and averaged over about 0.1 eV, is highest (0.90) at +1.35 eV. Within 1.5 eV of the Fermi level it is lowest (0.39) at −0.25 eV."]}, "run_times": {"this_property": ["Our DFT code, r²SCAN single point with density of states (12 atoms, 6×6×6 k-mesh, 11×11×11 k-mesh for the density of states): 34 s on 16 vCPUs (Intel Xeon)."]}}